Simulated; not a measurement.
{"formula": "Ba2ZrTiO6", "space_group": "Fm-3m", "property": "point defect", "of": {"defect": "N on O's site"}, "method": {"name": "HSE06 supercell at one k-point, with the atoms held where r²SCAN left them after a search in PBEsol, and corrected for its size", "program": "VASP 6.6.1, with our DFT code for the band gap and the permittivities, and pydefect 0.10.1 for the correction", "known_error": "Only two deep acceptors' levels were checked, which were 0.06 and 0.13 eV deeper than measured."}, "notes": ["In such a compound of Ti, HSE06's gap may be too wide as well as too narrow, and the levels' depths err with it.", "The remaining notes are on the crystal's structure and ground state.", "The gap in r²SCAN is typically 20 to 30% too narrow, by our tests."], "caution": "Some of these results are doubtful; see the notes after them.", "values": {"host_band_gap_eV": 3.87, "stable_charges": null, "transition_levels": [{"charges": "+3/+2", "above_valence_band_eV": 1.07, "below_conduction_band_eV": 2.8}, {"charges": "+2/0", "above_valence_band_eV": null, "below_conduction_band_eV": null}, {"charges": "0/-1", "above_valence_band_eV": 1.59, "below_conduction_band_eV": 2.27}]}, "structure": {"cell": {"a": 8.191}, "sites": [["Ba", "8c", 0.25, 0.25, 0.25], ["Zr", "4a", 0, 0, 0], ["Ti", "4b", 0.5, 0.5, 0.5], ["O", "24e", 0.2573, 0, 0]], "relaxed_in": "r²SCAN", "starting_structure": "a calculated one from the Open Quantum Materials Database"}, "ground_state": {"method": "r²SCAN", "program": "our DFT code", "energy_above_hull_meV_per_atom": 1, "magnetic_order": "none"}, "notes_on_the_results": {"notes": ["Charges from +3 to −1 were calculated, in a supercell of 60 atoms whose images lie 10.0 Å apart. There, at one mean-value k-point, away from Γ, VASP relaxed 16 defect structures with PBEsol, and then, with r²SCAN, the best at each charge that the defect held. A relaxation stops, often at its first step in the second functional, once it is predicted to gain under 4 meV more in the first or 8 meV in the second, and that gain is counted. One that runs out of steps may have up to 50 meV left. The size correction (after Kumagai and Oba) uses a static permittivity of 130.", "VASP then ran HSE06 on five of the defect's structures and on the perfect cell, with the atoms held. Those are the states that were stable in r²SCAN or might become so, and the hybrid hasn't tested any other charge. The valence-band top is the perfect cell's highest level, moved by r²SCAN's step from its k-point to the true top, and the gap of 3.9 eV is HSE06's by our DFT code.", "The study in r²SCAN has these doubts. The closed shell at a charge of +1 came out unstable beside a stable open one, from whose structure it wasn't started. So a lower form or spin of it may have been missed, and its energy and levels aren't settled. The hybrid ran only on its structures, so a level beside a charge of +1 isn't settled here either.", "As the Fermi level rises through the gap, the defect's charge seems to go from +3 to +2, then 0, then −1. (+3/+2) lies 1.07 eV above the valence-band top and 2.80 eV below the conduction-band bottom. (+2/0) isn't settled, and came out 1.58 eV above the valence-band top and 2.28 eV below the conduction-band bottom. It takes more than one electron at once (negative U), and there the charge +1 lies 0.32 eV higher. (0/−1) lies 1.59 eV above the valence-band top and 2.27 eV below the conduction-band bottom.", "Counting from the valence-band top, the study from r²SCAN's energies, in the same gap, has (+3/+2) at 1.14 eV; (+2/0) at 1.43 eV; (0/−1) at 1.67 eV. Not all of that study's levels are settled.", "At a charge of −1, it has 1 Ti at 1.85 Å, 1 Zr at 2.09 Å and 4 Ba at 2.90 Å, where O had 1 Ti at 1.99 Å, 1 Zr at 2.11 Å and 4 Ba at 2.90 Å. At a charge of 0, with one unpaired electron and 68% of the atoms' spin on one N, it has 1 Ti at 2.00 Å, 1 Zr at 2.19 Å and 4 Ba at 2.92 Å, where O had 1 Ti at 1.99 Å, 1 Zr at 2.11 Å and 4 Ba at 2.90 Å. At a charge of +2, with one unpaired electron and 61% of the atoms' spin on one N, it has 1 O at 1.37 Å, 1 Ti at 2.06 Å and 2 Ba at 2.86 Å, where O had 1 Ti at 1.99 Å, 1 Zr at 2.11 Å and 4 Ba at 2.90 Å (of which 2 Ba are now 3.20 Å away and 1 Zr is now 2.40 Å away), and lies 0.4 Å off the site, and one O atom has moved 1.1 Å towards the defect's site. At a charge of +3, with two unpaired electrons and 83% of the atoms' spin on one N and one O, it has 1 O at 1.28 Å and 2 Ba at 2.86 Å, where O had 1 Ti at 1.99 Å, 1 Zr at 2.11 Å and 4 Ba at 2.90 Å (of which 2 Ba are now 3.26 to 3.29 Å away, 1 Zr is now 2.40 Å away and 1 Ti is now 2.25 Å away), and lies 0.5 Å off the site, and one O atom has moved 1.2 Å towards the defect's site.", "At a charge of +3, HSE06 leaves a force of 1.2 eV/Å, net of any in the perfect cell, on an atom, so that state might gain up to some tenths of an eV by relaxing.", "No charge more positive than +3 was calculated, though it may reach one, so a level may be missing. Each charge's spin was chosen in PBEsol, at a k-point that splits degenerate levels, so a higher one may be the true one. Only the nearest neighbours are listed, so longer bonds may be left out."]}, "run_times": {"this_property": ["Our DFT code, r²SCAN single point (10 atoms, 4×4×4 k-mesh): 6 s on 4 vCPUs (AMD EPYC).", "Our DFT code, HSE06 single point (10 atoms, 4×4×4 k-mesh): 10 s on 16 vCPUs (AMD EPYC).", "Our DFT code, r²SCAN single point with band energies (10 atoms, 5×5×5 k-mesh, bands at 4 k-points): 5 s on 4 vCPUs (AMD EPYC).", "Our DFT code, r²SCAN DFPT Γ-point phonons, permittivity and Born charges with their ground state (10 atoms, 5×5×5 k-mesh, further k-points of its own for the field's response): 14 s on 16 vCPUs (AMD EPYC).", "pydefect, finite-size charge corrections, 21 runs: 2 to 3 s each on 4 vCPUs, summing to 50 s.", "Its runs, timed or not, include those on the perfect crystal, and the semilocal search for the defect's structures."]}}